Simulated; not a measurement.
{"formula": "Cs2Tm2US6", "space_group": "C2/m", "property": "magnetic ground state among collinear orders", "method": {"name": "r²SCAN+rVV10", "program": "our DFT code", "known_error": "On compounds of Ce, Yb and the actinides in our tests, it told rightly whether a magnet has a net moment or is an antiferromagnet in 29 of 41, and gave moments to 30 of 43 that have no magnetic order. Its competing phases and elements may have used any of our builds. Put on one zero, their energies agreed within 0.13 meV per atom in nine of ten, but about one magnetic run in fifty ended in another state."}, "notes": ["The moments are spins alone, and a site's is that within a sphere whose radius is about 0.4 of its atom's shortest bond.", "The values with spin–orbit coupling rest on a further run, with no atom moved and the spins started along c. All the others leave it out. That run, and the one without it on the same k-points, are VASP's in r²SCAN, since our DFT code can't add it with our PAW files that hold 4f electrons in the core. VASP's hold them there too. A small change in an actinide's spin doesn't show that the coupling matters little.", "Tm is calculated as trivalent, with its 4f electrons held in the core, so their moment and levels are left out. Its PAW file is pslibrary's, regenerated with an added f projector that was set by agreement with VASP.", "Tm's empty 4f level may really lie below the conduction band, and narrow the gap.", "A partly filled 5f shell has several states in r²SCAN, and a calculation can end in one that is up to 0.1 eV per atom above the lowest, with another gap and another ranking of the magnetic orders.", "The moments on uranium are the spins alone, without the orbital moment, which opposes the spin and is usually as large or larger. The real moments on uranium, and their order, may be quite different, or they may vanish.", "The fillings of the 5f orbitals in these states weren't compared, so some of the difference between them may not be a coupling of the spins.", "r²SCAN puts the filled 5f levels of uranium too high and the empty ones too low, so the real gap may be much wider than r²SCAN's.", "With spin–orbit coupling a gap in r²SCAN+rVV10 is usually too narrow, so it needn't be nearer the real one than the gap without.", "The ground state's values with spin–orbit coupling are our DFT code's without it, plus the changes that VASP finds in r²SCAN, since our DFT code can't add it with our PAW files that hold 4f electrons in the core."], "caution": "Some of these results are doubtful; see the notes after them.", "values": {"magnetic_order_without_4f_moments": "antiferromagnetic", "kind_of_order_is_decided_in_this_method": true, "net_moment_without_4f_moments_μB_per_formula_unit": 0.0, "site_moments_without_4f_moments_μB": {"U": [1.91, -1.91]}, "with_spin_orbit": {"sizes_of_spin_moments_without_4f_moments_μB": {"U": 1.8}}, "without_it_on_the_same_k_points": {"sizes_of_spin_moments_without_4f_moments_μB": {"U": 1.89}}, "list_of_orders": [{"order": "the ground state's order (spins opposed in 2/3 of the U–U pairs at 6.87 Å and none at 8.50 Å)", "energy_meV_per_magnetic_atom": -51}, {"order": "spins opposed in 2/3 of the U–U pairs at 6.87 Å and all at 8.50 Å", "energy_meV_per_magnetic_atom": -51}, {"order": "parallel spins", "energy_meV_per_magnetic_atom": 0}, {"order": "spins opposed in none of the U–U pairs at 6.87 Å and all at 8.50 Å", "energy_meV_per_magnetic_atom": 0.0}]}, "structure": {"cell": {"a": 6.865, "b": 11.95, "c": 8.483, "beta": 105.93}, "sites": [["Cs", "4g", 0, 0.1674, 0], ["Tm", "4h", 0, 0.3332, 0.5], ["U", "2c", 0, 0, 0.5], ["S", "4i", 0.2744, 0, 0.3228], ["S", "8j", 0.2266, 0.1678, 0.6774]], "relaxed_in": "r²SCAN+rVV10", "starting_structure": "a calculated one from the Alexandria database"}, "ground_state": {"method": "r²SCAN+rVV10", "program": "our DFT code", "energy_above_hull_meV_per_atom": 0}, "notes_on_the_results": {"notes": ["By their coarse meshes of k-points, the list's energies can be several meV off.", "Spins are opposed in all of the U–U pairs at 6.87 Å and in half at 6.89 Å. The spins form alternating (110) layers, 5.8 Å apart. With its spins parallel, the net moment is 2.00 μB per formula unit, which counts the spin outside the spheres too.", "This is the lowest state found from seven collinear starts. The list's distances and energies, per U, are from rougher runs with fewer k-points, on the structure relaxed from parallel spins. With the two compared states relaxed and with the full k-points, this state lies 55 meV per U below parallel spins. The list leaves out further states, from +0.1 up.", "In its magnetic order, a distortion strains the crystal by up to 0.3%, which is averaged out in the structure that is given.", "The ground state's band edges weren't searched for again with spin–orbit coupling, so its gap with that may be too wide."]}}